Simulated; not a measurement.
{"formula": "Zn", "space_group": "P6_3/mmc", "property": "relaxed structure and ground state", "method": {"name": "RPBE", "program": "dft", "in_general": "The crystal is relaxed with density functional theory in a plane-wave PAW code, using RPBE, a GGA functional, with spin. DFT starts from a learned potential's guess (PET-MAD or PET-OMat) where that lies near the starting structure, and from the starting structure too where the guess goes far. A few collinear magnetic orders are tried wherever a moment survives, and the relaxation keeps the starting symmetry unless such an order lowers it. All this is at 0 K, for perfectly ordered crystals, without zero-point energy, spin–orbit coupling, a Hubbard U or long-range dispersion forces."}, "values": {"volume_Å3_per_atom": 16.02, "density_g_per_cm3": 6.78, "formation_energy_eV_per_atom": 0.0, "band_gap_eV": 0.0, "magnetic_order": "none"}, "structure": {"cell": {"a": 2.675, "c": 5.172}, "sites": [["Zn", "2c", "1/3", "2/3", 0.25]], "relaxed_in": "RPBE", "starting_structure": "a measured one from the Crystallography Open Database", "before_relaxation": {"space_group": "P6_3/mmc", "cell": {"a": 2.665, "c": 4.947}, "sites": [["Zn", "2c", "1/3", "2/3", 0.25]]}}, "measured": ["Measured at an unlisted temperature: a = 2.665 Å and c = 4.947 Å (Wyckoff, Crystal Structures, volume 1, 1963; COD 9008522). The relaxed volume is 5.3% larger."], "notes_on_the_results": {"notes": ["Relaxed Zn: space group P6_3/mmc, 2 atoms in the primitive cell, 16.02 Å³ per atom, 6.78 g/cm³", "Neighbours: Zn has 12 Zn (6 at 2.67 and 6 at 3.01 Å) [anticuboctahedron].", "DFT ends in this structure both from the starting structure and from a learned potential's guess.", "Formation energy: 0.000 eV per atom, from hcp Zn (space group P6_3/mmc).", "Magnetism: no moments. No lower state came from starting with parallel spins.", "Band gap (RPBE): none, so it is a metal. The density of states at the Fermi level, averaged over about 0.1 eV, is 0.21 per eV per atom."]}, "run_times": {"this_calculation": ["RPBE single point, 4 runs (2 atoms): from 1 s (405 k-points, spin-polarised) to 2 s (2,304 k-points, spin-polarised, light settings) on 4 vCPUs (AMD EPYC), summing to 5 s.", "RPBE relaxation, 4 runs (2 atoms): from 2 s (1,568 k-points, 4 steps) to 25 s (8,125 k-points, 16 steps) on 4 vCPUs (AMD EPYC), summing to 43 s.", "RPBE single point with band energies (2 atoms, 1,800 k-points, bands at 441 k-points): 2 s on 4 vCPUs (AMD EPYC).", "Together these used 3.3 vCPU-minutes."]}}